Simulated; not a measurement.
{"formula": "Ag5Al2", "space_group": "P-1", "property": "electric field gradients and quadrupole couplings", "method": {"name": "r²SCAN", "program": "dft", "known_error": "In our tests on 74 crystals, 83 quadrupole couplings of various elements lay typically 10% from the measured ones, and within 25% four times in five, though small ones can be far off."}, "notes": ["The gradients are for atoms at rest. Vzz is the tensor's principal value of largest size. A coupling is the size of eQVzz/h, for the isotope's tabulated quadrupole moment Q (Stone, IAEA, INDC(NDS)-0833, 2021). A site's number counts its element's sites in the structure's order."], "caution": "Some of these results are doubtful; see the notes after them.", "values": {"sites": {"Ag1": {"Vzz_1e21_V_per_m2": 3.03, "asymmetry": 0.27}, "Ag2": {"Vzz_1e21_V_per_m2": -1.93, "asymmetry": 0.72}, "Ag3": {"Vzz_1e21_V_per_m2": -1.84, "asymmetry": 0.27}, "Al": {"Vzz_1e21_V_per_m2": 0.48, "asymmetry": 0.53, "Vzz_axis": "at 83° to its shortest bond (to Ag)", "isotope": "27Al", "quadrupole_coupling_size_MHz": 1.69, "highest_NQR_line_MHz": 0.482}}}, "structure": {"cell": {"a": 4.849, "b": 4.98, "c": 5.072, "alpha": 100.05, "beta": 96.87, "gamma": 102.38}, "sites": [["Ag", "1a", 0, 0, 0], ["Ag", "2i", 0.1534, 0.2882, 0.5584], ["Ag", "2i", 0.2925, 0.5937, 0.1425], ["Al", "2i", 0.4183, 0.8529, 0.7151]], "relaxed_in": "r²SCAN", "starting_structure": "a calculated one from the Alexandria database"}, "ground_state": {"method": "r²SCAN", "program": "dft", "energy_above_hull_meV_per_atom": 26, "magnetic_order": "none"}, "notes_on_the_results": {"notes": ["By Löwdin's projections, Al's p orbital along the axis of Vzz holds 0.87 electrons, and the two across it 0.92 each on average. These counts move charge from anions to cations, so they compare only between sites with like neighbours, and to about 0.03 electron. In our tests an imbalance of under 0.2 electron followed the gradient poorly.", "At Ag1, Ag2 and Ag3, a coarser mesh of k-points may change the gradient by up to a quarter, or by 0.04 × 10²¹ V/m² where it is small.", "The remaining notes are on the crystal's structure and ground state.", "Another structure of this formula, one from Alexandria in space group C2/c, lies 6 meV per atom below the crystal."]}, "run_times": {"this_property": ["r²SCAN single point with electric field gradients, 2 runs (7 atoms): 25 s (1,760 k-points) and 54 s (3,920 k-points) on 16 vCPUs (AMD EPYC).", "r²SCAN single point (7 atoms, 800 k-points): 18 s on 16 vCPUs (AMD EPYC).", "Together these used 26 vCPU-minutes."]}}